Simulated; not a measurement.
{"formula": "BaSrZn2In2", "space_group": "P-3m1", "property": "optical response and colour of a metal", "method": {"name": "r²SCAN", "program": "dft", "known_error": "In our tests on 21 metals, its reflectance near 633 nm missed the measured one by 4 percentage points in the median, but by 19 to 28 in copper, TiN and AuAl₂, and in an earlier test by 38 in VN."}, "notes": ["The spectrum is that of independent particles, without local fields or spin–orbit coupling. The free electrons' damping isn't calculated, but taken as 0.1 eV. The transitions between bands are smeared by 0.1 eV, and their lifetimes, which would smooth peaks and dips, are left out.", "A reflectance is a flat surface's at normal incidence, and the colour is that of its mirror reflection in daylight. They and ε are means over polarisations. The film is free-standing and has that mean ε, and the sunlight is AM1.5G. The sphere is far smaller than the wavelength, and a value for a range is a mean over photon energy. The dip is the lowest clear local minimum from 390 to 750 nm, and its place is only rough.", "The lowest plasmon is taken as the first energy at which ε₁ rises through zero with an ε₂ under 2, or under 5 if that zero is sharp. The strongest peak of energy loss can lie far higher. Over 8 eV ε₁ often grazes zero, so the plasmon can be many eV wide, and another zero could have counted. Its energy hasn't been tested against measurement."], "values": {"unscreened_plasma_energy_of_free_electrons_eV": 3.24, "least_unscreened_plasma_energy_over_polarisations_eV": 3.13, "polarisation_of_plasmon_and_onset": "none, as they are those of the mean ε", "lowest_plasmon_eV": 10.49, "interband_onset_eV": null, "reflectance_percent": {"450 nm": 41, "550 nm": 53, "633 nm": 64, "650 nm": 64}, "permittivity_at_633_nm": {"ε1": -9.2, "ε2": 16}, "dip_in_reflectance": {"wavelength_nm": 450, "reflectance_percent": 41}, "interband_ε2": {"0.5 eV": 19, "0.75 eV": 31, "1 eV": 37, "1.25 eV": 28, "1.5 eV": 25, "2 eV": 14, "3 eV": 11, "5 eV": 3.8}, "plasmonic_quality_−ε1/ε2_at_633_nm": 0.57, "colour_CIELAB": {"L*": 79, "a*": 6, "b*": 13, "C*": 14}, "sunlight_absorbed_by_an_opaque_piece_percent": 44, "daylight_through_a_10_nm_film_percent": 37, "width_of_hyperbolic_range_eV": 0.0, "absorption_of_a_small_sphere_in_water_um2_per_um3": {"400 to 700 nm": 23, "700 to 1350 nm": 5.1}, "mean_interband_ε2_from_800_to_2500_nm": 29}, "structure": {"cell": {"a": 4.907, "c": 8.355}, "sites": [["Ba", "1a", 0, 0, 0], ["Sr", "1b", 0, 0, 0.5], ["Zn", "2d", "1/3", "2/3", 0.2963], ["In", "2d", "1/3", "2/3", 0.7121]], "relaxed_in": "r²SCAN", "starting_structure": "a calculated one from the Alexandria database"}, "ground_state": {"method": "r²SCAN", "program": "dft", "energy_above_hull_meV_per_atom": 34, "magnetic_order": "none"}, "notes_on_the_results": {"notes": ["The free electrons' plasma energy is 3.24 eV (3.3 across c and 3.1 along c). The mean ε₁ first rises through zero at 0.55 eV, but with an ε₂ of 25 that is too damped to count as a plasmon. The lowest zero that is sharp, or has little loss, is the plasmon at 10.49 eV.", "Up to 8 eV, the mean ε₂ of the transitions between bands has local peaks of 38 at 1.0 eV and 12 at 3.2 eV. It is already over 1 at 0.3 eV, the lowest energy that is looked at, so no onset is given. A clear window, in which it stays under 1 just above the plasmon, is looked for only where the plasmon lies under 5 eV.", "At 633 nm, depending on the polarisation, it reflects 66% across c and 59% along c, a contrast of 7 points.", "The absorption of a small sphere of it in water has no strong, clear peak between 0.5 and 5 eV, but rises to 124 μm² per μm³ by 5 eV. The sphere's plasmon needs ε₁ near −3.5 and a small ε₂.", "From 1.06 eV to 1.68 eV, ε₁ is negative for one polarisation and positive for another, and that is the widest of several such stretches. But to count as hyperbolic it has to be larger in size than ε₂ in both, and no such range is 0.05 eV wide. Within that stretch it comes nearest at 1.48 eV, where ε is −5.3 + 26i across c and 5.5 + 26i along c."]}, "run_times": {"this_property": ["r²SCAN single point with independent-particle optics (6 atoms, 450 k-points, 94 bands, k·p interpolation between the k-points): 65 s on 4 vCPUs (AMD EPYC)."]}}